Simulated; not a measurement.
{"series": "The ions of RuBrₙ, in the gas", "what_changes": "the number of Br ligands, n", "about": "These values are gathered from the members' own records, and the series may have further members that aren't given here. A pair of members is compared in the methods that have both. The methods disagree on it if two put it in opposite orders, each by more than any stated margin, and it's otherwise too close to tell if one is within that margin. Signs are counted likewise. A percentage is null where the mean size is within the margin. Agreement between methods doesn't show that they're right.", "quantities": [{"quantity": "the vertical ionisation energy, in eV", "methods_and_checks": ["Single points in PySCF, in a triple-zeta basis with diffuse functions (quadruple zeta for CCSD(T)), on ωB97X-D3(BJ) structures, with a shared spin–orbit shift and, unless the value is vertical, zero-point energy. A member may never have been made. The check that follows covers only the members that are marked as within it. On 24 measured vertical ionisation energies of transition metals' compounds (d⁰ and d¹⁰ halides and oxides, metallocenes and two carbonyls), ωB97M-V is off by a mean of 0.22 eV (2.3%), which passes the limit of 5% that was set beforehand, as do its trends."], "members": [{"member": "RuBr", "note": "The spin–orbit shift, which is only rough for a transition metal's ions, is 0.17 eV for this value.", "ωB97M-V": 8.34, "PBE0-D3(BJ)": 8.16, "r²SCAN-D4": 8.04, "B2GP-PLYP-D3(BJ)": 8.2, "CCSD(T)": 8.13}, {"member": "RuBr2", "ωB97M-V": 9.9, "PBE0-D3(BJ)": 9.49, "r²SCAN-D4": 9.27, "B2GP-PLYP-D3(BJ)": 9.5, "CCSD(T)": 9.58}, {"member": "RuBr3", "ωB97M-V": 9.4, "PBE0-D3(BJ)": 9.04, "r²SCAN-D4": 8.84, "B2GP-PLYP-D3(BJ)": 8.94, "CCSD(T)": 9.13}, {"member": "RuBr4", "ωB97M-V": 9.3, "PBE0-D3(BJ)": 8.91, "r²SCAN-D4": 8.6, "B2GP-PLYP-D3(BJ)": 8.67, "CCSD(T)": 8.97}], "agreement": {"margin": 0.05, "all methods": {"on_each_member's_sign": {"agree": 4, "disagree": 0}, "on_each_pair's_order": {"agree": 6, "disagree": 0}}, "PBE0-D3(BJ) against ωB97M-V": {"on_each_member's_sign": {"agree": 4, "disagree": 0}, "on_each_pair's_order": {"agree": 6, "disagree": 0}, "mean_difference": -0.335, "mean_absolute_difference_as_percent_of_the_mean_size": 3.6, "mean_absolute_difference_in_changes_between_members_as_percent_of_their_mean_size": 15.1}, "r²SCAN-D4 against ωB97M-V": {"on_each_member's_sign": {"agree": 4, "disagree": 0}, "on_each_pair's_order": {"agree": 6, "disagree": 0}, "mean_difference": -0.548, "mean_absolute_difference_as_percent_of_the_mean_size": 5.9, "mean_absolute_difference_in_changes_between_members_as_percent_of_their_mean_size": 26.6}, "B2GP-PLYP-D3(BJ) against ωB97M-V": {"on_each_member's_sign": {"agree": 4, "disagree": 0}, "on_each_pair's_order": {"agree": 6, "disagree": 0}, "mean_difference": -0.408, "mean_absolute_difference_as_percent_of_the_mean_size": 4.4, "mean_absolute_difference_in_changes_between_members_as_percent_of_their_mean_size": 32.0}, "CCSD(T) against ωB97M-V": {"on_each_member's_sign": {"agree": 4, "disagree": 0}, "on_each_pair's_order": {"agree": 6, "disagree": 0}, "mean_difference": -0.282, "mean_absolute_difference_as_percent_of_the_mean_size": 3.1, "mean_absolute_difference_in_changes_between_members_as_percent_of_their_mean_size": 8.6}}}, {"quantity": "the adiabatic ionisation energy, in eV", "methods_and_checks": ["Single points in PySCF, in a triple-zeta basis with diffuse functions (quadruple zeta for CCSD(T)), on ωB97X-D3(BJ) structures, with a shared spin–orbit shift and, unless the value is vertical, zero-point energy. A member may never have been made. Each ion has the lowest form that any start reached. Other isomers weren't searched for, and may lie lower. The check that follows covers only the members that are marked as within it. On 23 measured adiabatic ionisation energies of transition metals' compounds (small oxides, carbonyls, Cp compounds and three monofluorides), ωB97M-V is off by a mean of 0.22 eV (2.9%), which passes the limit of 5% that was set beforehand, as do its trends."], "members": [{"member": "RuBr", "note": "The spin–orbit shift, which is only rough for a transition metal's ions, is 0.17 eV for this value.", "ωB97M-V": 8.24, "PBE0-D3(BJ)": 8.06, "r²SCAN-D4": 7.95, "B2GP-PLYP-D3(BJ)": 8.09, "CCSD(T)": 8.05}, {"member": "RuBr2", "note": "The methods disagree on the spin of RuBr2⁺: the sextet is lower in r²SCAN-D4, by up to 0.02 eV. The relaxed RuBr2⁺ is taken as the quartet in every method.", "ωB97M-V": 9.41, "PBE0-D3(BJ)": 9.25, "r²SCAN-D4": 9.03, "B2GP-PLYP-D3(BJ)": 9.21, "CCSD(T)": 9.34}, {"member": "RuBr3", "note": "The methods disagree on the spin of RuBr3⁺: the quintet is lower in PBE0-D3(BJ), by up to 0.02 eV. The relaxed RuBr3⁺ is taken as the triplet in every method.", "ωB97M-V": 9.3, "PBE0-D3(BJ)": 9.06, "r²SCAN-D4": 8.86, "B2GP-PLYP-D3(BJ)": 8.83, "CCSD(T)": 9.1}, {"member": "RuBr4", "ωB97M-V": 9.27, "PBE0-D3(BJ)": 8.9, "r²SCAN-D4": 8.64, "B2GP-PLYP-D3(BJ)": 8.69, "CCSD(T)": 9.01}], "agreement": {"margin": 0.05, "all methods": {"on_each_member's_sign": {"agree": 4, "disagree": 0}, "on_each_pair's_order": {"agree": 5, "disagree": 0, "too_close_to_tell": 1}}, "PBE0-D3(BJ) against ωB97M-V": {"on_each_member's_sign": {"agree": 4, "disagree": 0}, "on_each_pair's_order": {"agree": 5, "disagree": 0, "too_close_to_tell": 1}, "mean_difference": -0.237, "mean_absolute_difference_as_percent_of_the_mean_size": 2.6, "mean_absolute_difference_in_changes_between_members_as_percent_of_their_mean_size": 19.5}, "r²SCAN-D4 against ωB97M-V": {"on_each_member's_sign": {"agree": 4, "disagree": 0}, "on_each_pair's_order": {"agree": 5, "disagree": 0, "too_close_to_tell": 1}, "mean_difference": -0.435, "mean_absolute_difference_as_percent_of_the_mean_size": 4.8, "mean_absolute_difference_in_changes_between_members_as_percent_of_their_mean_size": 30.5}, "B2GP-PLYP-D3(BJ) against ωB97M-V": {"on_each_member's_sign": {"agree": 4, "disagree": 0}, "on_each_pair's_order": {"agree": 5, "disagree": 0, "too_close_to_tell": 1}, "mean_difference": -0.35, "mean_absolute_difference_as_percent_of_the_mean_size": 3.9, "mean_absolute_difference_in_changes_between_members_as_percent_of_their_mean_size": 44.1}, "CCSD(T) against ωB97M-V": {"on_each_member's_sign": {"agree": 4, "disagree": 0}, "on_each_pair's_order": {"agree": 5, "disagree": 0, "too_close_to_tell": 1}, "mean_difference": -0.18, "mean_absolute_difference_as_percent_of_the_mean_size": 2.0, "mean_absolute_difference_in_changes_between_members_as_percent_of_their_mean_size": 16.4}}}, {"quantity": "the adiabatic electron affinity, in eV", "methods_and_checks": ["Single points in PySCF, in a triple-zeta basis with diffuse functions (quadruple zeta for CCSD(T)), on ωB97X-D3(BJ) structures, with a shared spin–orbit shift and, unless the value is vertical, zero-point energy. A member may never have been made. Each ion has the lowest form that any start reached. Other isomers weren't searched for, and may lie lower. The check that follows covers only the members that are marked as within it. On 36 measured adiabatic electron affinities of transition metals' compounds (mostly oxides and carbonyls, with only two halides), ωB97M-V is off by a mean of 0.20 eV (9.8%), which passes the limit of 12% that was set beforehand, as do its trends."], "members": [{"member": "RuBr", "note": "The spin–orbit shift, which is only rough for a transition metal's ions, is 0.16 eV for this value.", "ωB97M-V": 1.27, "PBE0-D3(BJ)": 1.36, "r²SCAN-D4": 1.53, "B2GP-PLYP-D3(BJ)": 1.41, "CCSD(T)": 1.58}, {"member": "RuBr2", "ωB97M-V": 2.9, "PBE0-D3(BJ)": 2.61, "r²SCAN-D4": 2.58, "B2GP-PLYP-D3(BJ)": 2.8, "CCSD(T)": 2.8}, {"member": "RuBr3", "ωB97M-V": 3.95, "PBE0-D3(BJ)": 3.65, "r²SCAN-D4": 3.44, "B2GP-PLYP-D3(BJ)": 3.66, "CCSD(T)": 3.86}, {"member": "RuBr4", "note": "The methods disagree on the spin of RuBr4⁻: the sextet is lower in r²SCAN-D4, by up to 0.05 eV. The relaxed RuBr4⁻ is taken as the quartet in every method.", "ωB97M-V": 4.07, "PBE0-D3(BJ)": 3.9, "r²SCAN-D4": 3.76, "B2GP-PLYP-D3(BJ)": 3.52, "CCSD(T)": 3.96}], "agreement": {"margin": 0.05, "all methods": {"on_each_member's_sign": {"agree": 4, "disagree": 0}, "on_each_pair's_order": {"agree": 5, "disagree": 1}}, "PBE0-D3(BJ) against ωB97M-V": {"on_each_member's_sign": {"agree": 4, "disagree": 0}, "on_each_pair's_order": {"agree": 6, "disagree": 0}, "mean_difference": -0.168, "mean_absolute_difference_as_percent_of_the_mean_size": 7.0, "mean_absolute_difference_in_changes_between_members_as_percent_of_their_mean_size": 13.7}, "r²SCAN-D4 against ωB97M-V": {"on_each_member's_sign": {"agree": 4, "disagree": 0}, "on_each_pair's_order": {"agree": 6, "disagree": 0}, "mean_difference": -0.22, "mean_absolute_difference_as_percent_of_the_mean_size": 11.5, "mean_absolute_difference_in_changes_between_members_as_percent_of_their_mean_size": 24.6}, "B2GP-PLYP-D3(BJ) against ωB97M-V": {"on_each_member's_sign": {"agree": 4, "disagree": 0}, "on_each_pair's_order": {"agree": 5, "disagree": 1}, "mean_difference": -0.2, "mean_absolute_difference_as_percent_of_the_mean_size": 8.9, "mean_absolute_difference_in_changes_between_members_as_percent_of_their_mean_size": 23.9}, "CCSD(T) against ωB97M-V": {"on_each_member's_sign": {"agree": 4, "disagree": 0}, "on_each_pair's_order": {"agree": 6, "disagree": 0}, "mean_difference": 0.0025, "mean_absolute_difference_as_percent_of_the_mean_size": 5.0, "mean_absolute_difference_in_changes_between_members_as_percent_of_their_mean_size": 13.4}}}, {"quantity": "the peak of the total cross section for ionisation by electrons, in Å²", "methods_and_checks": ["The binary-encounter-Bethe (BEB) model, on PySCF's Hartree–Fock orbitals with its threshold moved to DFT's ionisation energy, or on G₀W₀'s levels from ωB97X-D3(BJ). Both have core potentials beyond Ne. On 1 measured peak cross section of a transition metal's compound, BEB on Hartree–Fock's levels is off by 0.30 Å² (2.0%), but that is too few to judge."], "members": [{"member": "RuBr", "BEB on Hartree–Fock's levels": 10.6, "BEB on G₀W₀'s levels": 11.9}, {"member": "RuBr2", "BEB on Hartree–Fock's levels": 12.4, "BEB on G₀W₀'s levels": 14.2}, {"member": "RuBr3", "BEB on Hartree–Fock's levels": 15.4, "BEB on G₀W₀'s levels": 18.2}, {"member": "RuBr4", "BEB on Hartree–Fock's levels": 19.5, "BEB on G₀W₀'s levels": 22.6}], "agreement": {"BEB on G₀W₀'s levels against BEB on Hartree–Fock's levels": {"on_each_member's_sign": {"agree": 4, "disagree": 0}, "on_each_pair's_order": {"agree": 6, "disagree": 0}, "mean_difference": 2.25, "mean_absolute_difference_as_percent_of_the_mean_size": 15.5, "mean_absolute_difference_in_changes_between_members_as_percent_of_their_mean_size": 21.5}}}, {"quantity": "the mean static electronic polarisability, in Å³", "methods_and_checks": ["ωB97M-V without its VV10 term, in PySCF, with all electrons in x2c-TZVPPall and diffuse functions. The polarisability is the electronic part alone, from the dipole in small static fields. The check that follows covers only the members that are marked as within it. On 16 measured polarisabilities (of hydrides, halides, three metallocenes and OsO4), ωB97M-V is off by a mean of 0.31 Å³ (3.6%), which passes the limit of 6% that was set beforehand, as do its trends."], "members": [{"member": "RuBr", "ωB97M-V": 9.33}, {"member": "RuBr2", "ωB97M-V": 12.6}, {"member": "RuBr3", "ωB97M-V": 16.8}, {"member": "RuBr4", "ωB97M-V": 20.6}]}]}